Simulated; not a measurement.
{"formula": "Ba2LaSbO6", "space_group": "R-3", "property": "point defect", "of": {"defect": "Sb vacancy"}, "method": {"name": "HSE06 supercell at one k-point, with the atoms held where r²SCAN left them after a search in PBEsol, and corrected for its size", "program": "VASP 6.6.1, with our DFT code for the band gap and the permittivities, and pydefect 0.10.1 for the correction", "known_error": "This sort of defect wasn't checked systematically, but donors' levels deeper than 0.1 eV were 0.3 eV from measured ones on average, and anion vacancies' 0.5 eV."}, "notes": ["Charges from +3 to −5 were calculated, in a supercell of 60 atoms whose images lie 10.5 Å apart. There, at one mean-value k-point, away from Γ, VASP relaxed 70 defect structures with PBEsol, and then, with r²SCAN, the best at each charge that the defect held. A relaxation stops, often at its first step in the second functional, once it is predicted to gain under 4 meV more in the first or 8 meV in the second, and that gain is counted. One that runs out of steps may have up to 50 meV left. The size correction (after Kumagai and Oba) uses a static permittivity of 20 to 27 by axis.", "Only the nearest neighbours are listed, so longer bonds may be left out.", "The remaining notes are on the crystal's structure and ground state.", "The gap in r²SCAN is typically 20 to 30% too narrow, by our tests."], "caution": "Some of these results are doubtful; see the notes after them.", "structure": {"cell": {"a": 6.14, "c": 14.852}, "sites": [["Ba", "6c", 0, 0, 0.2517], ["La", "3a", 0, 0, 0], ["Sb", "3b", 0, 0, 0.5], ["O", "18f", 0.031, 0.4669, 0.2441]], "relaxed_in": "r²SCAN", "starting_structure": "a calculated one from the Materials Project"}, "values": {"host_band_gap_eV": 5.85, "stable_charges": [3, 2, 1, -1, -3, -5], "transition_levels": [{"charges": "+3/+2", "above_valence_band_eV": 1.31, "below_conduction_band_eV": 4.54}, {"charges": "+2/+1", "above_valence_band_eV": 1.47, "below_conduction_band_eV": 4.39}, {"charges": "+1/-1", "above_valence_band_eV": 2.06, "below_conduction_band_eV": 3.79}, {"charges": "-1/-3", "above_valence_band_eV": 2.38, "below_conduction_band_eV": 3.47}, {"charges": "-3/-5", "above_valence_band_eV": null, "below_conduction_band_eV": null}]}, "ground_state": {"method": "r²SCAN", "program": "our DFT code", "energy_above_hull_meV_per_atom": 0, "magnetic_order": "none"}, "notes_on_the_results": {"notes": ["VASP then ran HSE06 on ten of the defect's structures and on the perfect cell, with the atoms held. Those are the states that were stable in r²SCAN or might become so, and the hybrid hasn't tested any other charge. The valence-band top is the perfect cell's highest level, moved by r²SCAN's step from its k-point to the true top, and the gap of 5.9 eV is HSE06's by our DFT code. These values leave out spin–orbit coupling, which hardly changes the ground state's gap.", "A hybrid can put a charge's structures and spins in another order than r²SCAN does, and tends to favour bonds between anions. So any other one that r²SCAN had relaxed was to be repeated too, if by r²SCAN's differences of energy it would come within 0.2 eV of being stable in HSE06, or within 0.8 eV where it has more such bonds than r²SCAN's choice. That added two runs, at a charge of +3 and −3, but none of them changes the stable states.", "As the Fermi level rises through the gap, the defect's charge goes from +3 to +2, then +1, then −1, then −3, then −5. (+3/+2) lies 1.31 eV above the valence-band top and 4.54 eV below the conduction-band bottom. (+2/+1) lies 1.47 eV above the valence-band top and 4.39 eV below the conduction-band bottom. (+1/−1) lies 2.06 eV above the valence-band top and 3.79 eV below the conduction-band bottom. It takes more than one electron at once (negative U), and there the charge 0 lies 0.26 eV higher. (−1/−3) lies 2.38 eV above the valence-band top and 3.47 eV below the conduction-band bottom. It takes more than one electron at once (negative U), and there the charge −2 lies 0.43 eV higher.", "At a charge of −5, its 6 nearest O (at first 2.00 Å away) move about 0.3 Å outwards. At a charge of −3, one O atom nearby moves 1.0 Å, and then has 1 O at 1.47 Å, while one other O atom moves 0.7 Å. At a charge of −1, one O atom nearby moves 1.0 Å, and then has 1 O at 1.47 Å, while 4 other O atoms move 0.6 to 1.0 Å, and 4 atoms have between them formed 2 O–O bonds of 1.47 Å. At a charge of +1, one O atom nearby moves 1.5 Å, and then has 2 O at 1.45 Å, while one other O atom moves 1.1 Å, and 5 atoms have between them formed 3 O–O bonds of 1.44 to 1.47 Å. At a charge of +2, with one unpaired electron and 75% of the atoms' spin on one O, one O atom nearby moves 1.5 Å, and then has 2 O at 1.43 Å, while one other O atom moves 1.1 Å, and 5 atoms have between them formed 3 O–O bonds of 1.43 Å.", "At a charge of 0, HSE06 leaves a force of 2.8 eV/Å, net of any in the perfect cell, on an atom of a localised state that misses being stable by 0.26 eV, so that state might gain up to some tenths of an eV by relaxing.", "At a charge of +3 at least one starting structure didn't settle, or rearranged the whole cell, and is left out. At a charge of −3 or above, the vacancy's holes can bond the anions around it in many ways. So further starting structures brought those anions together, or moved one towards the empty site. The most promising new structures, if any, were also relaxed in r²SCAN, and count where it finds them clearly lower. A still lower one isn't ruled out. Much of the conduction-band bottom lies on La, whose 4f levels r²SCAN misplaces, so the defect's levels are less sure than usual. At a charge of −5 the correction for the cell's size is 4.2 eV. It takes the charge as a point, and hasn't been tested here at so high a charge, so what rests on that state is less sure than usual.", "The charge +2 is stable by only 0.08 eV, which is within this method's error, so it may not be stable at all. HSE06 often makes so wide a gap too narrow, by a few tenths of an eV or, in the widest, by over 2 eV, so levels may lie further from one edge or both than is given, and one just inside the true gap may be missed.", "Separate calculations, on this crystal or similar ones, suggest that, at a charge of −3, −4 or −5, the vacancy may have a lower structure than this search found, in which an atom of another element has left its own site for the empty one. So the values that this is estimated to change most aren't given, and others may be off by some tenths of an eV. The other values and notes are for the structures that were found, which may persist behind a barrier that wasn't calculated."]}, "run_times": {"this_property": ["Our DFT code, r²SCAN single point (10 atoms, 4×4×4 k-mesh): 7 s on 4 vCPUs (AMD EPYC).", "Our DFT code, HSE06 single point with band energies (10 atoms, 3×3×3 k-mesh, bands at 1 k-point): 16 s on 16 vCPUs (AMD EPYC).", "Our DFT code, r²SCAN single point with band energies (10 atoms, 5×5×5 k-mesh, bands at 4 k-points): 10 s on 4 vCPUs (AMD EPYC).", "Our DFT code, r²SCAN DFPT Γ-point phonons, permittivity and Born charges with their ground state (10 atoms, 4×4×4 k-mesh, further k-points of its own for the field's response): 22 s on 16 vCPUs (AMD EPYC).", "pydefect, finite-size charge corrections, 98 runs: 1 to 6 s each on 4 vCPUs, summing to 4.0 min.", "Its runs, timed or not, include those on the perfect crystal, and the semilocal search for the defect's structures."]}}